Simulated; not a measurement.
{"title": "Next cycle's ligand exchange, on α-cristobalite SiO₂(101) with 4.9 single silanols per nm²: first SnCl₄ binds at O–H and loses Cl as HCl; then H₂O replaces the grafted group's Cl with OH, releasing HCl (three times); and in this step SiH₃(NiPr₂) binds at the grafted group's O–H and loses NiPr₂ as HNiPr₂", "sort": "next cycle's ligand exchange", "process": "Steps of this sort occur in a precursor's half-cycle of atomic layer deposition. These molecules and this surface are one of many combinations that were calculated for comparison, and need not be a working process.", "equation": "Sn–O–H* + SiH₃(NiPr₂) → Sn–O–SiH₃* + HNiPr₂", "notation": "A star marks what is bound to the surface. The atoms before a grafted atom count the surface's hydrogens that its ligands have taken, and it may be bonded to more. NiPr₂ is diisopropylamido.", "surface": "α-cristobalite SiO₂(101) with 4.9 single silanols per nm², carrying the product of O–H* + SnCl₄ → O–SnCl₃* + HCl, and then of O–SnCl₃* + H₂O → O–SnCl₂(OH)* + HCl, and then of O–SnCl₂(OH)* + H₂O → O–SnCl(OH)₂* + HCl, and then of O–SnCl(OH)₂* + H₂O → O–Sn(OH)₃* + HCl. Its Sn atom is bonded to one O and one OH of the face's own", "molecules": ["SnCl₄, tin tetrachloride", "H₂O, water", "SiH₃(NiPr₂), (diisopropylamino)silane (DIPAS)", "HNiPr₂, diisopropylamine"], "series": [{"series": "on α-cristobalite SiO₂(101) with 4.9 single silanols per nm², at a grafted M–OH: SiH₃(NiPr₂) binds at O–H and loses NiPr₂ as HNiPr₂", "what_changes": "the hydroxide or amide that is grafted beneath", "here": "Sn(OH)₃"}], "method": {"slab": "The slab was cut from the bulk crystal, with two sheets of tetrahedra. Its lowest layers are held at the bulk's places, and their cut bonds are capped with H. Its top was annealed with the learned potential PET-MAD-S 1.6, and r²SCAN+rVV10 then chose among several forms. The cell has r²SCAN+rVV10's own lattice constants. For this record DFT relaxed all but the 40 held atoms of the slab's 118 (SnSi₃₂H₁₈O₆₇), in a periodic cell of 12.86 by 12.86 Å at 99° (1.63 nm²) that is 27.5 Å high. Any DFT that went into making the slab beforehand, as for its lattice constants, was done in our DFT code, another plane-wave PAW code.", "dft": "Plane-wave PAW DFT in VASP 6.6.1, with a cutoff of 500 eV, the Γ point alone, Gaussian smearing of 0.01 eV and a dipole correction. Each gas is one molecule in a box, at the same cutoff. The PAW datasets are VASP's C_GW_new, H_GW, N_GW_new, O_GW_new, Si and Sn_d, whose projectors are applied in real space on slabs. Structures were converged on r²SCAN+rVV10's own forces, to 0.03 eV/Å unless a doubt says otherwise, by our optimiser, in which a learned potential only chooses the next point. Each energy is then a single point from a fresh start, with its total moment held at a whole number. Where a closed shell on a slab had orbitals that polarise easily, or a narrow gap, a start with opposed moments was tried too, and a triplet if that won, if the gap was narrow or, in r²SCAN+rVV10, if one atom had filled and empty levels close together. A molecule with a small gap was tried at other total moments. Other methods began from r²SCAN+rVV10's moments, and on a slab kept an open shell's total. The lowest state is given, and that search can miss a lower one. The values in HSE06-D3(BJ), rev-vdW-DF2 and RPBE are such single points on r²SCAN+rVV10's structures, and not those methods' own minima or saddles. RPBE has no dispersion term, so can put a state that dispersion binds, as it does a large adsorbed molecule, far too high. Short launches in RPBE start each run, seed its spins, and print the charges of r²SCAN+rVV10's orbitals, which they then hold still. Their energies and forces, of which VASP can warn, aren't used.", "search": "Paths were searched with the potential PET-MAD (PET-MAD-S 1.6, learned from r²SCAN without spin), with D3(BJ) added. From 6 choices of reacting atoms it relaxed 224 poses with the bonds half made, tried to climb from 33 of them to saddles, and drove the bonds from 20 other starts, and found 35 paths, repeats included. The choices were of these sorts: at an OH bonded to one Sn, with that group's own hydrogen; at an OH bonded to one Sn, whose proton is passed on by an OH bonded to one Si and one Sn; at an OH bonded to one Sn, whose proton is passed on by an OH bonded to one Sn; at an OH bonded to one Sn, whose proton is passed on by an OH bonded to one Si. A second learned potential made 178 further searches for saddles and relaxed 200 poses of the adsorbed gas. 10 of the lowest paths were then tried in DFT. The record gives one that runs downhill from the gas if there is one, and otherwise the lowest, preferring those without side reactions. Each saddle has a negative curvature in DFT, and was followed down on both sides. A lower path, or another reaction altogether, may exist. Any barrier between the gas and the path's start wasn't searched for in DFT.", "clusters": "A value “on a cluster” is the slab's in HSE06-D3(BJ), plus the named method's less HSE06-D3(BJ)'s on C6H29NO6Si3Sn, which is cut from each structure around the reacting atoms, with H on its 7 cut bonds. A gas is its own cluster. Those runs are PySCF's, all-electron and scalar-relativistic (X2C), with density fitting and no counterpoise correction. The functionals are in x2c-TZVPPall with added diffuse functions, and the VV10 and rVV10 terms are evaluated on densities that were converged without them. Whatever the cluster leaves out, such as most of a molecule's binding by dispersion, stays the hybrid's. As a test of the cut, the change from r²SCAN+rVV10 to HSE06-D3(BJ) in the barrier differs by 0.02 eV between cluster and slab, or 22% of that value. In six other cases, ωB97M-V's values on a cluster lay a mean 0.07 eV (6%) from its values on the whole slab in our DFT code, mostly binding more, and 0.19 eV (25%) for one adsorption.", "zero_point_terms": "They are harmonic, from the vibrations of 15 atoms at and around the reacting bonds, with all the others held. Each is for r²SCAN+rVV10's own states, and needn't suit a method whose value is between others. None is given for a value whose free molecule isn't wholly among those atoms. DFT's are from central differences of 0.03 Å, which soften the turning of an X–H, so that a free H₂'s or HF's reads up to about 200i cm⁻¹. "}, "known_errors": ["This sort of step missed our check against measurements. Against 4 measured apparent activation energies, of silanes with silica's OH and of water with Al–CH₃, with zero-point terms added, r²SCAN+rVV10 was off by 0.27 eV on average (31% of their mean size), and too low in 2. On the same structures the error was 0.26 eV (30%) in HSE06-D3(BJ), 0.28 eV (33%) in rev-vdW-DF2, 0.48 eV (56%) in RPBE. Of 5 differences over 0.3 eV between those cases, r²SCAN+rVV10 had the right sign in 3, and was off by 0.45 eV (55%) on average. One reference was measured in supercritical CO₂, and one is our slope through two measured rates. No barrier of a metal precursor, or on a nitride, was checked. As a rough test of energies, one molecule's ligand exchanges in r²SCAN+rVV10 released this share of a whole cycle's measured heat, which includes the film's condensation: 72% for Al₂O₃. These checks, and any counts of repeated searches, are from calculations in our DFT code, another code. On our DFT code's structures for 81 cases, VASP's barriers and energies differed from that code's by a mean 0.016 eV in r²SCAN+rVV10 (1.4% of their mean size), by 0.009 eV or less in HSE06-D3(BJ) and RPBE (under 1%), and by 0.031 eV in rev-vdW-DF2 (3%). In the 38 quickest of 64 cases that were repeated whole, r²SCAN+rVV10's values differed by a median 0.013 eV (1%). But three of those searches ended with another path or site, and had values up to fourfold, or 1.5 eV, apart.", "In 97 random steps of this kind, searched with one potential, a second search with twice the tries found a path more than 0.1 eV lower, or one with no barrier, in 16, where barriers averaged 0.9 eV. Three slower ones hadn't ended, and neither search can find a mechanism that wasn't among its routes.", "In our DFT code, a finer k-mesh moved barriers and reaction energies by under 0.01 eV on average (under 1%), and by 0.17 eV at most.", "Energies are electronic ones, extrapolated to no smearing, with no zero-point, thermal or entropy terms and no spin–orbit coupling. They hold for this slab and coverage, and the slab's size wasn't varied for this case."], "doubts": ["Some of these results are doubtful; see the notes after them."], "reacting_bonds": {"site_and_mechanism": "at an OH bonded to one Sn, whose proton is passed on by an OH bonded to one Si", "bonds_to_form": ["H115–N126", "Si119–O114", "H116–O104"], "bonds_to_break": ["O104–H115", "O114–H116"], "bonds_free_to_break_or_stay": ["Si119–N126"]}, "outcome": "Two saddles were found on the path. The path's largest rise is from the path's end to the products apart.", "values": [{"quantity": "barrier", "definition": "The energy of saddle 2 less that of the adsorbed complex. It's the path's largest rise from a minimum to a later saddle. The path itself starts 0.07 eV above the latter, and no barrier between those two was calculated. In rev-vdW-DF2 and ωB97M-V on a cluster, another of the path's saddles or minima gives a larger value, which is the one given.", "eV": {"r²SCAN+rVV10": 0.11, "HSE06-D3(BJ)": 0.18, "rev-vdW-DF2": 0.09, "RPBE": 0.46, "ωB97M-V on a cluster": 0.2}, "agreement": "The slab's 3 methods with dispersion span 0.09 eV, or 82% of r²SCAN+rVV10's value.", "zero_point_term_to_add_eV": {"r²SCAN+rVV10": 0.03}}, {"quantity": "saddle's energy from the gas", "definition": "The energy of saddle 2 less that of the reactants apart. It's negative where the saddle lies below the gas's level. In rev-vdW-DF2 and ωB97M-V on a cluster, another of the path's saddles or minima gives a larger value, which is the one given.", "eV": {"r²SCAN+rVV10": -0.71, "HSE06-D3(BJ)": -0.63, "rev-vdW-DF2": -0.66, "RPBE": 0.81, "ωB97M-V on a cluster": -0.6}, "agreement": "The slab's 3 methods with dispersion agree on the sign, and span 0.08 eV, or 11% of r²SCAN+rVV10's value. RPBE, without dispersion, has the opposite sign to r²SCAN+rVV10."}, {"quantity": "reverse barrier, with further reactions", "definition": "The energy of saddle 2 less that of the path's end. It's the largest such rise on the way back from the path's end. In rev-vdW-DF2 and ωB97M-V on a cluster, another of the path's saddles or minima gives a larger value, which is the one given. It isn't that of the equation as written, since other bonds have changed too (in the path's end, Sn110–H121 formed, and Si119–H121 parted).", "eV": {"r²SCAN+rVV10": 1.35, "HSE06-D3(BJ)": 1.32, "rev-vdW-DF2": 1.26, "RPBE": 1.28, "ωB97M-V on a cluster": 1.45}, "agreement": "The slab's 3 methods with dispersion span 0.09 eV, or 7% of r²SCAN+rVV10's value.", "zero_point_term_to_add_eV": {"r²SCAN+rVV10": -0.03}}, {"quantity": "largest rise, with further reactions", "definition": "Each method's own largest rise from one state to a later one, between the reactants and the products, among the states that it calculated. In r²SCAN+rVV10 it's from the path's end to the products apart. It isn't that of the equation as written, since other bonds have changed too (in the surface after the step, Sn110–H121 and O117–Si119 formed, and Si119–H121 parted; in the path's end, Sn110–H121 formed, and Si119–H121 parted).", "eV": {"r²SCAN+rVV10": 0.87, "HSE06-D3(BJ)": 0.86, "rev-vdW-DF2": 0.82, "RPBE": 0.81, "ωB97M-V on a cluster": 0.88}, "agreement": "The slab's 3 methods with dispersion span 0.05 eV, or 6% of r²SCAN+rVV10's value."}, {"quantity": "adsorption energy", "definition": "The energy of the adsorbed complex less that of the reactants apart. It's negative where the gas binds, before it reacts. Only places near the reacting sites were searched.", "eV": {"r²SCAN+rVV10": -0.82, "HSE06-D3(BJ)": -0.81, "rev-vdW-DF2": -0.75, "RPBE": 0.36, "ωB97M-V on a cluster": -0.8}, "agreement": "The slab's 3 methods with dispersion agree on the sign, and span 0.07 eV, or 9% of r²SCAN+rVV10's value. RPBE, without dispersion, has the opposite sign to r²SCAN+rVV10."}, {"quantity": "reaction energy, with further reactions", "definition": "The energy of the products apart less that of the reactants apart. It's negative where the step releases energy. The surface after was relaxed from this path's end, and may not be in its lowest form. It isn't that of the equation as written, since other bonds have changed too (in the surface after the step, Sn110–H121 and O117–Si119 formed, and Si119–H121 parted).", "eV": {"r²SCAN+rVV10": -1.18, "HSE06-D3(BJ)": -1.1, "rev-vdW-DF2": -1.11, "RPBE": -0.91, "ωB97M-V on a cluster": -1.17}, "agreement": "The slab's 3 methods with dispersion agree on the sign, and span 0.08 eV, or 7% of r²SCAN+rVV10's value. RPBE, without dispersion, has the same sign as r²SCAN+rVV10."}, {"quantity": "reaction energy to the lowest product found", "definition": "The same equation's energy, to the lowest product of a separate search over sites and conformers, which a learned potential proposed and DFT relaxed. No path to that product was calculated. This case's series take this value. Its route or site, before it relaxed: at an OH on Sn, with the proton of a neighbour, an OH bonded to one Si and one Sn, with the protons on and beside the graft free to move. In it O103 is bonded to Si81 and Sn110; O104 is bonded to H115 and Si82; O111 is bonded to H113, Si119 and Sn110; H113 is bonded to O111; O114 is bonded to H116 and Sn110; H115 is bonded to O104; H116 is bonded to O114; O117 is bonded to H118 and Sn110; H118 is bonded to O117; Si119 is bonded to H120, H121, H122 and O111.", "eV": {"r²SCAN+rVV10": -1.17, "HSE06-D3(BJ)": -1.12, "rev-vdW-DF2": -1.09, "RPBE": -0.8}, "agreement": "The slab's 3 methods with dispersion agree on the sign, and span 0.08 eV, or 7% of r²SCAN+rVV10's value. RPBE, without dispersion, has the same sign as r²SCAN+rVV10."}, {"quantity": "reaction energy before anything leaves, with further reactions", "definition": "The energy of the path's end less that of the reactants apart. It isn't that of the equation as written, since other bonds have changed too (in the path's end, Sn110–H121 formed, and Si119–H121 parted).", "eV": {"r²SCAN+rVV10": -2.05, "HSE06-D3(BJ)": -1.96, "rev-vdW-DF2": -1.93, "RPBE": -0.47, "ωB97M-V on a cluster": -2.05}, "agreement": "The slab's 3 methods with dispersion agree on the sign, and span 0.12 eV, or 6% of r²SCAN+rVV10's value. RPBE, without dispersion, has the same sign as r²SCAN+rVV10."}, {"quantity": "desorption energy of what leaves, with further reactions", "definition": "The energy of the products apart less that of the path's end. It includes the surface's relaxation afterwards, and no barrier to it was searched for. It isn't that of the equation as written, since other bonds have changed too (in the surface after the step, Sn110–H121 and O117–Si119 formed, and Si119–H121 parted; in the path's end, Sn110–H121 formed, and Si119–H121 parted).", "eV": {"r²SCAN+rVV10": 0.87, "HSE06-D3(BJ)": 0.86, "rev-vdW-DF2": 0.82, "RPBE": -0.44, "ωB97M-V on a cluster": 0.88}, "agreement": "The slab's 3 methods with dispersion agree on the sign, and span 0.05 eV, or 6% of r²SCAN+rVV10's value. RPBE, without dispersion, has the opposite sign to r²SCAN+rVV10."}], "notes": ["In the search for the lowest product the protons around the graft could move. So its bridging O usually keeps an H, with a neighbouring group having lost one instead, and the graft can gain a further bond to the surface. The equation shows neither.", "No rate is given, since the barrier or the vibrations that were calculated don't support one.", "HSE06-D3(BJ)'s exact exchange is on VASP's coarser grid (PRECFOCK = Fast). "], "states": {"about": "All of these are r²SCAN+rVV10's, unless a key names another method. An atom's number is its place in the cell, and a bonded neighbour is any atom within about 1.3 times the sum of the covalent radii, which at a saddle can be a mere contact. Energies count from the surface before the step, with any arriving gas far away. An imaginary wavenumber is from DFT's curvature along a direction that the optimiser's model gave, so its size is roughly a lower limit. Stiff vibrations are the harmonic ones above 1300 cm⁻¹, of the atoms around the reacting bonds alone. A slab's gap and edges are those of the whole thin slab at its k-points, surface states and underside included, so they aren't the material's own. Where a molecule has no bound empty level, its LUMO is a state of its box. The dipole is the whole cell's, and is positive where its positive end is on top. Bader's charges are from VASP's smooth valence density, in basins that critic2 found, and in tests lay up to 0.23 e from those of our DFT code (about 6% of Si's, and 10% of H's). ", "in_order": [{"state": "the surface before the step", "is": "a minimum", "lengths_Å": {"H116–O104": 3.17, "O104–H115": 0.98, "O114–H116": 0.96}, "stiff_vibrations_per_cm": [3363, 3797], "bonded_neighbours_Å": {"O104": "H115 0.98, Si82 1.62", "O114": "H116 0.96, Sn110 1.98", "H115": "O104 0.98", "H116": "O114 0.96"}, "bader_charges_e": {"O104": -1.52, "O114": -1.26, "H115": 0.71, "H116": 0.66}, "gap_eV": {"r²SCAN+rVV10": 4.95, "HSE06-D3(BJ)": 6.18}, "band_edges_from_the_vacuum_eV": {"r²SCAN+rVV10": {"highest_filled": -7.86, "lowest_empty": -2.91}, "HSE06-D3(BJ)": {"highest_filled": -8.82, "lowest_empty": -2.64}}, "dipole_e_Å": 0.1}, {"state": "the arriving gas", "is": "a molecule of SiC₆H₁₇N", "lengths_Å": {"Si119–N126": 1.72}, "stiff_vibrations_per_cm": [1367, 1401, 2144, 2209, 2221, 2992, 3025], "bonded_neighbours_Å": {"Si119": "H121 1.48, H122 1.48, H120 1.49, N126 1.72", "N126": "C124 1.47, C127 1.47, Si119 1.72"}, "bader_charges_e": {"Si119": 2.74, "N126": -1.56}, "homo_lumo_gap_eV": {"r²SCAN+rVV10": 4.94, "HSE06-D3(BJ)": 5.33}}, {"state": "the adsorbed complex", "is": "a minimum off the path, the lowest that was found with the gas whole, which may lie at another site", "energy_eV": -0.82, "lengths_Å": {"Si119–N126": 1.75, "N126–H118": 1.86, "Si119–H118": 2.61}, "bonded_neighbours_Å": {"H118": "O117 0.99", "Si119": "H122 1.48, H121 1.48, H120 1.49, N126 1.75", "N126": "C124 1.49, C127 1.49, Si119 1.75"}, "bader_charges_e": {"H118": 0.68, "Si119": 2.71, "N126": -1.51, "sum over the atoms from the gas": 0.07}, "gap_eV": {"r²SCAN+rVV10": 2.93, "HSE06-D3(BJ)": 3.87}, "dipole_e_Å": -0.05}, {"state": "the path's start", "is": "a minimum", "energy_eV": -0.75, "lengths_Å": {"H115–N126": 1.64, "Si119–O114": 3.22, "H116–O104": 1.84, "O104–H115": 1.04, "O114–H116": 0.98, "Si119–N126": 1.78}}, {"state": "saddle 1", "is": "a saddle", "energy_eV": -0.71, "lengths_Å": {"H115–N126": 1.3, "Si119–O114": 3.02, "H116–O104": 1.76, "O104–H115": 1.22, "O114–H116": 0.99, "Si119–N126": 1.81}, "angles_deg": {"O104–H115–N126": 178, "Si119–N126–H115": 108, "H116–O114–Si119": 88, "N126–Si119–O114": 82, "H115–O104–H116": 85, "O114–H116–O104": 160}, "imaginary_wavenumber_per_cm": 612, "bonded_neighbours_Å": {"O104": "H115 1.22, Si82 1.60", "O114": "H116 0.99, Sn110 1.95", "H115": "O104 1.22, N126 1.30", "H116": "O114 0.99", "Si119": "H121 1.47, H122 1.47, H120 1.49, N126 1.81", "N126": "H115 1.30, C127 1.52, C124 1.52, Si119 1.81"}, "bader_charges_e": {"O104": -1.5, "O114": -1.25, "H115": 0.58, "H116": 0.65, "Si119": 2.69, "N126": -1.42}, "gap_eV": {"r²SCAN+rVV10": 4.43, "HSE06-D3(BJ)": 5.43}, "dipole_e_Å": 0.41}, {"state": "intermediate 1", "is": "a minimum", "energy_eV": -0.75, "lengths_Å": {"H115–N126": 1.1, "Si119–O114": 2.89, "H116–O104": 1.65, "O104–H115": 1.52, "O114–H116": 1.01, "Si119–N126": 1.83}}, {"state": "saddle 2", "is": "a saddle", "energy_eV": -0.71, "lengths_Å": {"H115–N126": 1.06, "Si119–O114": 2.23, "H116–O104": 1.51, "O104–H115": 1.66, "O114–H116": 1.04, "Si119–N126": 1.87}, "angles_deg": {"O104–H115–N126": 168, "Si119–N126–H115": 107, "H116–O114–Si119": 109, "N126–Si119–O114": 81, "H115–O104–H116": 71, "O114–H116–O104": 161}, "bonded_neighbours_Å": {"O104": "Si82 1.58", "O114": "H116 1.04, Sn110 1.97, Si119 2.23", "H115": "N126 1.06", "H116": "O114 1.04", "Si119": "H121 1.47, H122 1.48, H120 1.50, N126 1.87, O114 2.23", "N126": "H115 1.06, C124 1.53, C127 1.53, Si119 1.87"}, "bader_charges_e": {"O104": -1.53, "O114": -1.32, "H115": 0.54, "H116": 0.68, "Si119": 2.72, "N126": -1.37}, "gap_eV": {"r²SCAN+rVV10": 4.35, "HSE06-D3(BJ)": 5.41}, "dipole_e_Å": 0.44}, {"state": "the path's end", "is": "a minimum", "energy_eV": -2.05, "lengths_Å": {"H115–N126": 1.03, "Si119–O114": 1.59, "H116–O104": 1.0, "O104–H115": 2.1, "O114–H116": 1.66, "Si119–N126": 1.89}, "bonded_neighbours_Å": {"O104": "H116 1.00, Si82 1.62", "O114": "Si119 1.59, Sn110 2.16", "H115": "N126 1.03", "H116": "O104 1.00", "Si119": "H122 1.47, H120 1.48, O114 1.59, N126 1.89", "N126": "H115 1.03, C127 1.53, C124 1.53, Si119 1.89"}, "bader_charges_e": {"O104": -1.52, "O114": -1.5, "H115": 0.49, "H116": 0.7, "Si119": 2.85, "N126": -1.35}, "gap_eV": {"r²SCAN+rVV10": 5.3, "HSE06-D3(BJ)": 6.39}, "dipole_e_Å": 0.44, "other_bonds_since_the_reactants": "Sn110–H121 formed, and Si119–H121 parted"}, {"state": "the surface after the step", "is": "a minimum", "lengths_Å": {"Si119–O114": 1.61, "H116–O104": 0.99, "O114–H116": 1.76}, "stiff_vibrations_per_cm": [1927, 2227, 2242, 3323], "bonded_neighbours_Å": {"O104": "H116 0.99, Si82 1.61", "O114": "Si119 1.61, Sn110 2.12", "H116": "O104 0.99", "Si119": "H122 1.48, H120 1.48, O114 1.61, O117 1.70"}, "bader_charges_e": {"O104": -1.5, "O114": -1.47, "H116": 0.69, "Si119": 2.91}, "gap_eV": {"r²SCAN+rVV10": 5.5, "HSE06-D3(BJ)": 6.51}, "band_edges_from_the_vacuum_eV": {"r²SCAN+rVV10": {"highest_filled": -7.27, "lowest_empty": -1.77}, "HSE06-D3(BJ)": {"highest_filled": -8.01, "lowest_empty": -1.5}}, "dipole_e_Å": 0.39, "other_bonds_since_the_reactants": "Sn110–H121 and O117–Si119 formed, and Si119–H121 parted"}, {"state": "the leaving gas", "is": "a molecule of C₆H₁₅N", "lengths_Å": {"H115–N126": 1.02}, "stiff_vibrations_per_cm": [1331, 1340, 1487, 2899, 3008, 3437], "bonded_neighbours_Å": {"H115": "N126 1.02", "N126": "H115 1.02, C127 1.46, C124 1.46"}, "bader_charges_e": {"H115": 0.39, "N126": -1.15}, "homo_lumo_gap_eV": {"r²SCAN+rVV10": 4.99, "HSE06-D3(BJ)": 5.43}}]}, "structures": {"about": "Positions in Å of the reacting groups and the atoms that hold them, with the vacuum along +z. The slab is periodic in its plane, so two bonded atoms may be printed a cell apart. The minima and saddles are r²SCAN+rVV10's.", "the path's start": "Si82 3.39 2.78 12.81; O104 3.22 2.17 14.30; Sn110 4.74 -1.45 15.36; O114 4.97 0.47 15.65; H115 3.45 2.79 15.09; H116 4.38 0.94 15.02; Si119 3.88 2.61 17.78; H120 3.35 3.33 18.97; H121 5.24 2.15 18.07; H122 2.99 1.46 17.53; C123 1.37 3.89 16.59; C124 2.68 4.67 16.51; C125 2.61 5.68 15.37; N126 3.83 3.72 16.39; C127 5.13 4.41 16.05; C128 5.59 5.36 17.15; C129 6.23 3.43 15.68; H130 1.24 3.29 15.68; H131 1.32 3.22 17.45; H132 0.53 4.59 16.67; H133 2.78 5.24 17.46; H134 2.57 5.18 14.40; H135 3.45 6.38 15.36; H136 1.69 6.26 15.47; H137 4.92 4.99 15.15; H138 5.84 4.82 18.06; H139 4.83 6.11 17.39; H140 6.49 5.89 16.82; H141 5.91 2.73 14.90; H142 7.08 4.00 15.30; H143 6.57 2.84 16.54", "saddle 1": "Si82 3.38 2.76 12.84; O104 3.21 2.19 14.32; Sn110 4.70 -1.44 15.35; O114 4.82 0.48 15.67; H115 3.56 2.88 15.26; H116 4.25 0.95 15.02; Si119 3.92 2.49 17.74; H120 3.47 3.31 18.89; H121 5.28 1.99 18.02; H122 2.96 1.40 17.54; C123 1.45 3.89 16.57; C124 2.79 4.61 16.46; C125 2.75 5.62 15.32; N126 3.90 3.58 16.30; C127 5.24 4.23 15.98; C128 5.73 5.12 17.10; C129 6.29 3.20 15.58; H130 1.27 3.27 15.69; H131 1.38 3.25 17.45; H132 0.65 4.63 16.64; H133 2.97 5.14 17.40; H134 2.66 5.13 14.35; H135 3.63 6.27 15.30; H136 1.87 6.25 15.45; H137 5.05 4.84 15.10; H138 5.96 4.54 18.01; H139 5.02 5.90 17.37; H140 6.66 5.61 16.79; H141 5.95 2.57 14.76; H142 7.18 3.75 15.25; H143 6.58 2.55 16.41", "saddle 2": "Si82 3.34 2.73 12.80; O104 3.09 2.06 14.21; Sn110 4.70 -1.36 15.34; O114 4.60 0.60 15.59; H115 3.98 2.80 15.39; H116 3.96 1.04 14.90; Si119 4.50 1.75 17.49; H120 4.44 2.61 18.72; H121 5.79 1.06 17.67; H122 3.25 0.97 17.63; C123 2.07 3.65 16.93; C124 3.45 4.26 16.74; C125 3.39 5.41 15.74; N126 4.42 3.17 16.28; C127 5.80 3.72 15.91; C128 6.49 4.37 17.11; C129 6.68 2.67 15.27; H130 1.73 3.19 16.00; H131 2.05 2.90 17.73; H132 1.37 4.44 17.21; H133 3.83 4.62 17.71; H134 3.12 5.05 14.74; H135 4.32 5.98 15.67; H136 2.60 6.09 16.06; H137 5.60 4.48 15.16; H138 6.72 3.63 17.88; H139 5.90 5.17 17.56; H140 7.43 4.80 16.76; H141 6.21 2.23 14.39; H142 7.60 3.17 14.96; H143 6.95 1.87 15.96", "the path's end": "Si82 3.32 2.72 12.72; O104 2.96 2.05 14.15; Sn110 4.50 -1.67 15.63; O114 4.26 0.47 15.75; H115 4.47 3.04 15.21; H116 3.43 1.27 14.56; Si119 4.53 1.48 16.95; H120 5.73 1.19 17.77; H121 5.90 -1.54 16.60; H122 3.39 1.76 17.85; C123 2.62 4.17 16.48; C124 4.11 4.34 16.76; C125 4.57 5.67 16.19; N126 4.88 3.16 16.15; C127 6.36 3.42 15.92; C128 7.11 3.72 17.20; C129 6.97 2.26 15.15; H130 2.40 4.37 15.43; H131 2.23 3.19 16.74; H132 2.07 4.91 17.07; H133 4.30 4.29 17.84; H134 4.50 5.67 15.10; H135 5.59 5.94 16.47; H136 3.91 6.46 16.55; H137 6.40 4.30 15.27; H138 7.20 2.83 17.83; H139 6.64 4.52 17.79; H140 8.11 4.05 16.94; H141 6.43 2.07 14.22; H142 8.00 2.51 14.90; H143 6.99 1.33 15.74"}, "notes_on_the_results": {"doubts": ["By the path's end, Sn110–H121 formed, and Si119–H121 parted too. The equation doesn't show that, and the energies include it.", "By the surface after the step, O117–Si119 formed too. The equation doesn't show that, and the energies include it.", "One of the potential's lowest adsorbed complexes reacted as DFT relaxed it, by this step or another, so there may be a way with no barrier, or a deeper well before the saddle.", "The prepared hydroxide is metastable. "]}, "run_times": ["search for the lowest product with the learned potential PET-MAD and D3(BJ), 5 runs (117 to 143 atoms): 303 to 523 s each on 16 vCPUs (AMD EPYC, Intel Xeon).", "first guesses at the step's saddles with the learned potential PET-MAD and D3(BJ), 5 runs (117 to 143 atoms): 368 to 671 s each on 16 vCPUs (AMD EPYC, Intel Xeon).", "relaxations with a learned potential, and not DFT, 6 runs (115 to 143 atoms): 22 to 59 s each on one shared H100.", "checks of the proposed structures with the learned potential PET-MAD and D3(BJ), 6 runs (117 to 143 atoms): 37 to 430 s each on 8 vCPUs (AMD EPYC, Intel Xeon).", "search for the step's paths with the learned potential PET-MAD and D3(BJ) (143 atoms): 6,398 s on 16 vCPUs (Intel Xeon).", "searches for saddles and their ends with a learned potential, and not DFT, 3 runs (143 atoms): 23 to 289 s each on one shared H100.", "relaxations with the learned potential PET-MAD and D3(BJ), 2 runs (121 atoms): 163 to 175 s each on 16 vCPUs (Intel Xeon).", "single points of a molecule or a capped cluster in HSE06-D3(BJ), ωB97M-V, r²SCAN+rVV10, in a triple-zeta basis, in PySCF, 3 runs (21 to 25 atoms): 117 to 193 s each on 8 vCPUs (AMD EPYC).", "single points of a molecule or a capped cluster in HSE06-D3(BJ), ωB97M-V, r²SCAN+rVV10, in a triple-zeta basis, in PySCF, 5 runs (24 to 46 atoms): 203 to 963 s each on 16 vCPUs (AMD EPYC)."]}